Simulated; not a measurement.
{"property": "adsorption energy", "adsorbate": "Pt(MeCp)Me3", "adsorbate_name": "trimethyl(methylcyclopentadienyl)platinum", "adsorbate_formula": "C9H16Pt", "surface": "bare C54-TiSi₂(001)", "series": ["Adsorption of Pt(MeCp)Me3 on bare silicides and aluminides, changing the compound"], "definition": "The energy of the slab with one adsorbate, less those of the relaxed clean slab and the free adsorbate, so that a negative one means binding. It has no zero-point, thermal or spin–orbit term.", "method": "Plane-wave PAW DFT, with a dipole correction and Gaussian smearing of 0.2 eV, extrapolated to none. r²SCAN+rVV10 relaxed the slabs at a cutoff of 570 eV with a shifted 2×2 mesh, and their energies are single points with a Γ-centred 3×3 mesh. rev-vdW-DF2, vdW-DF2 and optB88-vdW each relaxed the lowest structure and its references again, with no search of its own (so a looser form may be lower in it) and with the slab scaled to its own lattice, at 510 eV (570 for vdW-DF2 and optB88-vdW). The free adsorbate is in a box, at Γ with 0.01 eV of smearing, relaxed from a conformer that the learned potential OrbMol chose. The DFT code's cutoffs are the middle of a smooth edge, and its single points have its search for lower electronic states. The slab's runs have no spin.", "slab": "The slab was cut from the bulk crystal, with 4 atomic layers. The lowest 2 are held at the bulk's places. Its cell has 32 Ti and 64 Si, and one adsorbate on one side, which is 0.64 per nm².", "search": "The learned potential PET-MAD with D3 and another learned potential proposed poses from 240 starts and 48 further moves. DFT took a few steps in 17 trials, and went on to relax 2. The search was for the whole molecule, and didn't look for its reactions, whose products may lie much lower. A further search with PET-MAD, from 80 more starts, let the molecule's ligands slip on its metal, and DFT's trials include its best whole poses. Starts were put in contact, so a barrier may lie between the gas and a structure here.", "known_errors": "This sort of face wasn't checked against measurements. On others r²SCAN+rVV10 mostly bound small adsorbates too strongly, with mean errors of 23% for atoms, radicals and CO on bare metals, 31% for other molecules there and 41% on bare conducting compounds. Against the RPA on its own structures, on Cu, Ru, Mo and TiN, r²SCAN+rVV10 bound molecules more strongly by 0.42 eV on average (44%, in 38 cases), and atoms and radicals by 0.45 eV (12%, in 17). rev-vdW-DF2 did so by 21% and 13%. In 70 random cases, two searches that were at least as thorough as this one differed by over 0.05 eV in five (by up to 1.2 eV, or about 50%), and in a sixth only one of them found a minimum with the molecule whole. So a lower structure is missed in a few per cent or more. In 25 cases, 1.3 to 2 times the area moved the energy by 0.02 eV on average (1%), and 0.19 at most. On ten metallic faces two more held layers moved CO's and O's energies by 0.06 eV on average (2%), and by 0.13 at most.", "notes": ["A ligand has slipped or loosened, so that 4 of the molecule's 8 Pt–C bonds are still near a normal length.", "This four-layer slab takes a slight (2×1) distortion, which is calculated and not a measured one.", "The energies here count from a higher, metastable form."], "doubts": ["Some of these results are doubtful; see the notes after them."], "adsorption_energy_eV": {"r²SCAN+rVV10": -3.0, "rev-vdW-DF2": -2.94, "vdW-DF2": null, "optB88-vdW": null}, "why_null": {"vdW-DF2": "The slab doesn't keep its form in that functional, where atoms of the clean one moved by up to 1.9 Å.", "optB88-vdW": "It didn't keep this form in that functional. It is split into C3H9Pt (bonded to the surface's Si and Ti) and C6H7 (bonded to the surface's Ti). Within the adsorbate 5 Pt–C bonds opened. Within the slab 4 Si–Ti and 1 Si–Si bonds opened."}, "agreement": "The 2 functionals agree on the sign. They span 0.06 eV, or 2% of r²SCAN+rVV10's value.", "lower_product_from_another_start": {"about": "So in r²SCAN+rVV10 the whole adsorbate is at best metastable. The barrier to this wasn't calculated and may be high, and other products may lie lower.", "binding": "It is split into C3H9Pt (bonded to the surface's Si and Ti) and C6H7 (bonded to the surface's Ti). Within the adsorbate 5 Pt–C bonds opened.", "energy_from_the_same_zero_eV": {"r²SCAN+rVV10": -5.06, "rev-vdW-DF2": -4.88, "vdW-DF2": null, "optB88-vdW": -4.9}, "why_null": {"vdW-DF2": "The slab doesn't keep its form in that functional, where atoms of the clean one moved by up to 1.9 Å."}}, "in_r²SCAN+rVV10": {"geometry": {"about": "A bond here is a distance within 0.4 Å of the sum of two covalent radii, or 0.3 Å with H.", "binding": "6 of its C are each bonded to 1 Ti of the surface; its Pt is bonded to 2 Si of the surface; 2 of its H are each bonded to 1 Ti of the surface. Within the adsorbate 4 Pt–C bonds opened.", "bonds_to_the_surface": {"adsorbate C (which had bonds to 3 H and 1 Pt) to surface Ti": {"ang": [2.23], "bond_index_ICOBI": [0.29]}, "adsorbate Pt (which had bonds to 8 C) to surface Si": {"ang": [2.41, 2.42], "bond_index_ICOBI": [0.43, 0.42]}, "adsorbate C (which had bonds to 2 C, 1 H and 1 Pt) to surface Ti": {"ang": [2.42, 2.45, 2.48, 2.52], "bond_index_ICOBI": [0.27, 0.21, 0.2, 0.15]}, "adsorbate C (which had bonds to 3 C and 1 Pt) to surface Ti": {"ang": [2.52], "bond_index_ICOBI": [0.22]}, "adsorbate H (which had bonds to 1 C) to surface Ti": {"ang": [2.11, 2.13], "bond_index_ICOBI": [0.06, 0.05]}}, "height_of_its_lowest_Pt_over_the_outermost_Si_and_Ti_ang": 1.99, "its_most_changed_bonds_free_and_adsorbed_ang": {"Pt–C": [[2.332, 4.395], [2.328, 4.359], [2.349, 3.326], [2.325, 3.226]], "C–C": [[1.428, 1.472], [1.431, 1.464], [1.413, 1.39], [1.421, 1.4]], "C–H": [[1.091, 1.116], [1.091, 1.112], [1.079, 1.089], [1.092, 1.085]]}, "largest_move_in_the_slab_but_for_H_ang": {"Ti": 0.6}, "shortest_distance_to_its_periodic_images_ang": 4.69}, "parts_of_the_energy_eV": {"straining_the_slab": 1.28, "straining_the_adsorbate": 3.69, "between_its_periodic_images_without_the_slab": -0.01, "joining_the_two_in_those_shapes": -7.96}, "rVV10's_term_within_the_whole_eV": -0.9, "bader_charges_e": {"net_on_the_adsorbate's_atoms": -1.4, "at_its_closest_bonds_before_and_after": {"adsorbate C (which had bonds to 3 H and 1 Pt)": [-0.07, -0.27], "adsorbate Pt (which had bonds to 8 C)": [0.55, -0.2], "surface Si": [-0.58, -0.14], "adsorbate C (which had bonds to 3 C and 1 Pt)": [-0.06, -0.12]}}, "dipole_of_the_free_adsorbate_debye": 1.8, "work_function_clean_and_covered_eV": [3.84, 3.67], "d_band_centre_of_the_clean_site_from_the_fermi_level_eV": {"Ti": 0.96}, "structure": {"about": "In Å, from the slab's nearest atom, with z along the outward normal.", "cell_ang": [[12.547, 0.0, 0.0], [-1.763, 12.492, 0.0], [0.0, 0.0, 27.0]], "adsorbate": ["Pt 0.41 2.06 1.96", "C 0.96 4.10 2.81", "C 2.28 4.72 2.63", "C 3.59 4.14 3.05", "C 2.08 6.09 2.43", "C 0.68 6.38 2.46", "C -0.01 5.18 2.64", "H 0.85 3.55 3.75", "H 3.78 3.16 2.60", "H 3.60 4.01 4.13", "H 4.42 4.80 2.78", "H 2.87 6.84 2.45", "H 0.25 7.37 2.47", "H -1.07 5.09 2.80", "C 1.73 1.33 3.53", "H 2.21 0.40 3.22", "H 1.12 1.13 4.42", "H 2.50 2.04 3.78", "C -0.18 0.06 2.22", "H 0.59 -0.69 1.93", "H -1.16 -0.19 1.75", "H -0.35 -0.12 3.27", "C -1.29 2.27 3.29", "H -1.68 3.29 3.31", "H -2.10 1.61 2.97", "H -0.98 1.99 4.31"], "nearest_atoms_of_the_slab": ["Ti 0.00 0.00 0.00", "Si 2.07 1.98 0.22", "Si -1.01 2.65 0.10", "Ti 1.04 5.00 0.46", "Si 0.04 7.42 -0.08", "Si 2.66 7.11 -0.14", "Si -2.79 0.79 -0.12", "Si 0.88 -2.60 -0.05", "Si -1.67 -2.24 -0.13", "Si 3.63 4.03 -0.12", "Si -1.77 5.31 -0.04", "Si 2.92 -0.39 -0.07", "Ti 4.69 1.66 -0.10", "Ti 5.36 6.38 -0.11", "Si 6.20 3.97 -0.07", "Ti 1.80 9.53 -0.08", "Si 4.51 9.02 -0.02", "Ti -3.68 3.20 -0.11", "Ti -2.64 7.81 -0.05"]}}, "as_the_other_functionals_relaxed_it": {"rev-vdW-DF2": {"lattice_longer_by_percent": 0.6, "bond_from_its_C_to_Ti_ang": 2.23}}, "orbital_levels_from_the_vacuum_eV": {"about": "An empty level within 1.2 eV of the vacuum is left out.", "r²SCAN+rVV10": {"free_adsorbate": {"highest_filled": -5.28}}}, "notes_on_the_results": {"doubts": ["It counts as whole, but has 4 Pt–C bonds stretched by over 18%, and so has gone part of the way to a reaction."]}, "runs_below": "They are those on the slab with its adsorbate, and any that ran out of memory. The references' had like inputs, and are left out with their warnings. The first steps were stopped after six on purpose, which the DFT code can call a failure.", "run_times": ["relaxations with a learned potential, and not DFT (122 atoms): 41 s on one shared H100.", "search for poses with the learned potential PET-MAD-S 1.6.0 and D3, 2 runs (122 atoms): 1,789 to 1,885 s each on 16 vCPUs (AMD EPYC).", "r²SCAN+rVV10 first steps from several poses in the DFT code, 5 runs (122 atoms): 836 to 3,411 s each on 8 vCPUs (AMD EPYC, Intel Xeon).", "r²SCAN+rVV10 relaxation (122 atoms): 1,279 s on 8 vCPUs (AMD EPYC).", "r²SCAN+rVV10 single point, 2 runs (122 atoms): 303 to 727 s each on 16 vCPUs (AMD EPYC, Intel Xeon).", "rev-vdW-DF2 relaxation, 2 runs (122 atoms): 321 to 356 s each on 8 vCPUs (AMD EPYC, Intel Xeon).", "rev-vdW-DF2 single point, 2 runs (122 atoms): 93 to 116 s each on 16 vCPUs (AMD EPYC, Intel Xeon).", "vdW-DF2 relaxation, 2 runs (122 atoms): 899 to 1,898 s each on 8 vCPUs (AMD EPYC).", "vdW-DF2 single point, 2 runs (122 atoms): 159 to 272 s each on 16 vCPUs (Intel Xeon).", "optB88-vdW relaxation, 2 runs (122 atoms): 563 to 2,094 s each on 8 vCPUs (AMD EPYC, Intel Xeon).", "optB88-vdW single point, 2 runs (122 atoms): 85 to 95 s each on 16 vCPUs (AMD EPYC)."]}